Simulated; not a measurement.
{"formula": "Rb2Li2CeO4", "space_group": "C2/m", "property": "band gap", "method": {"name": "HSE06, without phonons or spin–orbit coupling, but for the values that name the coupling", "program": "dft", "known_error": "In our three tests on gaps that end in an empty f level, HSE06 without spin–orbit coupling lay 0 to 1.1 eV above the measured optical gap."}, "notes": ["Coordinates of k are in the reciprocal axes of the conventional cell."], "values": {"band_gap_eV": 4.25, "gap_type": "indirect", "valence_top_at": "zone-boundary point k = (1, 0, −0.5)", "conduction_bottom_at": "Γ", "least_direct_gap_eV": 4.29, "least_direct_gap_at": "zone-boundary point k = (1, 0, −0.5)", "band_gap_with_spin_orbit_eV": 4.19}, "structure": {"cell": {"a": 12.557, "b": 3.549, "c": 6.588, "beta": 110.46}, "sites": [["Rb", "4i", 0.1418, 0, 0.5695], ["Li", "4i", 0.3172, 0, 0.017], ["Ce", "2a", 0, 0, 0], ["O", "4i", 0.19, 0, 0.125], ["O", "4i", 0.4797, 0, 0.2059]], "relaxed_in": "r²SCAN", "starting_structure": "a calculated one from the Alexandria database"}, "ground_state": {"method": "r²SCAN", "program": "dft", "energy_above_hull_meV_per_atom": 0, "band_gap_eV": 2.6, "magnetic_order": "none"}, "notes_on_the_results": {"notes": ["The gap with spin–orbit coupling is HSE06's, less the 0.06 eV that the coupling takes from the gap in r²SCAN on this structure."]}, "run_times": {"this_property": ["HSE06 single point with band energies (9 atoms, 80 k-points, bands at 6 k-points): 95 s on 16 vCPUs (Intel Xeon).", "r²SCAN+SOC single point with band energies (9 atoms, 80 k-points, with a search for the band edges over many further k-points): 11 s on 16 vCPUs (Intel Xeon).", "Together these used 28 vCPU-minutes.", "Of these, the runs added for a study of the band edges with spin–orbit coupling (methods run: r²SCAN+SOC) used 2.9 vCPU-minutes.", "A calculation may also rest on runs that weren't added for it."]}}